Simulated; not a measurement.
{"formula": "Rb3Sn2(SO4)2Cl3", "space_group": "C2/m", "property": "elastic stiffness", "method": {"name": "r²SCAN, from the stresses under strains of about 1% with the atoms relaxed, at 0 K", "program": "dft", "known_error": "In our tests of r²SCAN on semiconductors and insulators without moments, the bulk modulus was typically 6% from the measured one (167 crystals), and the shear modulus 4%, mostly too high (57)."}, "notes": ["The constants are the independent ones, in Voigt's notation, with x along a and y in the plane of a and b.", "The first three moduli are a polycrystal's, as Hill's means of Reuss's and Voigt's bounds, and they give the sound speeds and the Debye temperature. The hydrostatic bulk modulus is a single crystal's, in the limit of zero pressure. The minimum conductivity is Cahill's estimate of what vibrations alone would carry in the same solid fully disordered, at high temperature, and isn't the crystal's.", "An elastically stable crystal can still have unstable vibrations.", "The values leave out spin–orbit coupling.", "The remaining notes are on the crystal's structure and ground state.", "The gap in r²SCAN is typically 20 to 30% too narrow, by our tests."], "structure": {"cell": {"a": 21.33, "b": 5.209, "c": 6.977, "beta": 95.84}, "sites": [["Rb", "2a", 0, 0, 0], ["Rb", "4i", 0.2043, 0, 0.2385], ["Sn", "4i", 0.4149, 0, 0.41], ["S", "4i", 0.1734, 0, 0.7362], ["Cl", "2c", 0, 0, 0.5], ["Cl", "4i", 0.4099, 0, 0.7692], ["O", "4i", 0.1239, 0, 0.8659], ["O", "4i", 0.2368, 0, 0.8364], ["O", "8j", 0.1668, 0.2315, 0.6049]], "relaxed_in": "r²SCAN", "starting_structure": "a calculated one from the Open Quantum Materials Database"}, "values": {"bulk_modulus_GPa": 21.1, "shear_modulus_GPa": 11.0, "young_modulus_GPa": 28.2, "poisson_ratio": 0.28, "elastically_stable": true, "elastic_constants_GPa": {"C11": 28.8, "C12": 11.6, "C13": 11.6, "C22": 61.0, "C23": 12.3, "C33": 37.7, "C44": 9.7, "C55": 8.7, "C66": 9.3, "C15": -1.7, "C25": 1.2, "C35": -1.6, "C46": 1.2}, "density_g_per_cm3": 3.41, "hydrostatic_bulk_modulus_GPa": 20.1, "bulk_modulus_bounds_GPa": [20.1, 22.1], "shear_modulus_bounds_GPa": [10.4, 11.7], "universal_anisotropy_index": 0.71, "bulk_over_shear_modulus": 1.91, "young_moduli_along_x_y_z_GPa": [23.9, 54.1, 31.8], "linear_compressibilities_along_x_y_z_per_TPa": [25.2, 8.16, 16.4], "longitudinal_sound_speed_km_per_s": 3.24, "transverse_sound_speed_km_per_s": 1.8, "mean_sound_speed_km_per_s": 2.0, "debye_temperature_K": 215, "minimum_lattice_thermal_conductivity_W_per_m_K": 0.49}, "ground_state": {"method": "r²SCAN", "program": "dft", "energy_above_hull_meV_per_atom": 42, "magnetic_order": "none"}, "run_times": {"this_property": ["r²SCAN relaxation in a fixed cell for the elastic constants, 9 runs (18 atoms, 60 k-points): from 14 s (7 steps) to 42 s (6 steps) on 16 vCPUs, summing to 3.8 min."]}}